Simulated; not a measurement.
{"formula": "C10H22Cl2N2O4", "space_group": "P-1", "property": "band gap under pressure", "method": {"name": "r²SCAN+rVV10, from cells of slightly less and more volume with the shape and atoms relaxed, at 0 K", "program": "dft", "known_error": "In our tests of r²SCAN on nine mostly stiff crystals without moments, the gap's dE/d ln V was on average 1.0 eV from the measured one and its dE/dP 7 meV per GPa, though a soft crystal's error per GPa can be many times that."}, "notes": ["The remaining notes are on the crystal's structure and ground state.", "In a crystal of molecules, the gap in r²SCAN+rVV10 was typically 35 to 45% narrower than by G₀W₀ in our tests."], "caution": "Some of these results are doubtful; see the notes after them.", "values": {"gap_slope_with_pressure_meV_per_GPa": null, "gap_slope_with_log_volume_eV": null, "least_direct_gap_slope_with_log_volume_eV": null, "hydrostatic_bulk_modulus_GPa": null}, "structure": {"cell": {"a": 6.652, "b": 7.223, "c": 8.219, "alpha": 94.65, "beta": 94.6, "gamma": 111.2}, "sites": [["C", "2i", 0.0035, 0.4776, 0.267], ["C", "2i", 0.1447, 0.6389, 0.8884], ["C", "2i", 0.2646, 0.1525, 0.7721], ["C", "2i", 0.4285, 0.0681, 0.7153], ["C", "2i", 0.4208, 0.0457, 0.5293], ["H", "2i", 0.094, 0.5316, 0.6314], ["H", "2i", 0.079, 0.6332, 0.2452], ["H", "2i", 0.0987, 0.0532, 0.725], ["H", "2i", 0.1693, 0.2338, 0.9953], ["H", "2i", 0.2427, 0.036, 0.9929], ["H", "2i", 0.2553, 0.9525, 0.4737], ["H", "2i", 0.2952, 0.3001, 0.7334], ["H", "2i", 0.3992, 0.9225, 0.7596], ["H", "2i", 0.4375, 0.2688, 1.0042], ["H", "2i", 0.4092, 0.8331, 0.2283], ["H", "2i", 0.4573, 0.1926, 0.4858], ["O", "2i", 0.0989, 0.766, 0.9753], ["O", "2i", 0.3057, 0.59, 0.9138], ["N", "2i", 0.2802, 0.1759, 0.9545], ["Cl", "2i", 0.2182, 0.3939, 0.3295]], "relaxed_in": "r²SCAN+rVV10", "starting_structure": "a measured one from the Crystallography Open Database"}, "ground_state": {"method": "r²SCAN+rVV10", "program": "dft", "energy_above_hull_meV_per_atom": 153, "band_gap_eV": 5.36, "magnetic_order": "none"}, "notes_on_the_results": {"notes": ["Under pressure the structure rearranges, with atoms moving by up to 0.16 Å, so the numbers that follow may be far off, and don't count as results. With 2% less and more volume (steps of 0.02 in ln V), and the shape and atoms relaxed, the pressure changes by +0.20 and −0.23 GPa, which is a bulk modulus of 10.7 GPa. Each 1% of volume changes a by 0.04%, b by 0.34% and c by 0.55%, and the angles too. The r²SCAN+rVV10 gap changes by +62 meV when squeezed and by −47 meV when stretched. Those make no single slope. The squeezed side alone gives a dE/d ln V of −3.08 eV and the stretched side −2.34, and neither counts as a result. The least direct gap changes by +62 meV when squeezed and by −47 meV when stretched. Those make no single slope. The squeezed side alone gives a dE/d ln V of −3.08 eV and the stretched side −2.34, and neither counts as a result."]}, "run_times": {"this_property": ["r²SCAN+rVV10 relaxation in a fixed cell, 11 runs (40 atoms, 120 k-points): from 15 s (1 step) to 64 s (7 steps) on 16 vCPUs, summing to 7.1 min.", "r²SCAN+rVV10 single point with band energies, 3 runs (40 atoms, bands at 78 k-points): from 12 s (36 k-points) to 16 s (30 k-points) on 16 vCPUs, summing to 41 s.", "Together these used 2.1 vCPU-hours."]}}